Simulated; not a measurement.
{"formula": "Zn3In2Se6", "space_group": "R3", "property": "piezoelectric response", "method": {"name": "r²SCAN+rVV10, from the Berry phases and stresses of strained cells, the Born charges and the vibrations at Γ, at 0 K, with the response to a field in r²SCAN", "program": "dft", "known_error": "In our tests of r²SCAN on three crystals like wurtzite, d₃₃ was 2 to 20% from the measured one, and a soft crystal's coefficients, or those whose electrons' and atoms' parts largely cancel, can be much further off."}, "notes": ["The coefficients are the independent ones of one domain, in Voigt's notation, with x along a and y in the plane of a and b. e is for a held strain, and d for a free crystal. Both change sign in the inverted crystal.", "The remaining notes are on the crystal's structure and ground state.", "The gap in r²SCAN+rVV10 is typically 20 to 30% too narrow, by our tests."], "values": {"largest_longitudinal_e_C_per_m2": 0.2, "largest_longitudinal_d_pC_per_N": 4.7, "largest_shear_d_pC_per_N": 8.7, "size_of_hydrostatic_d_pC_per_N": 0.4, "largest_longitudinal_g_mV_m_per_N": 51.9, "largest_thickness_coupling_k2_percent": 0.6, "largest_shear_thickness_coupling_k2_percent": 1.1, "largest_clamped_film_e31f_C_per_m2": 0.23, "largest_harvesting_figure_GPa": 0.58, "e_C_per_m2": {"e11": 0.11, "e14": 0.02, "e15": -0.13, "e22": 0.0, "e31": -0.12, "e33": 0.19}, "d_pC_per_N": {"d11": 2.5, "d14": 1.4, "d15": -7.1, "d22": 0.1, "d31": -1.6, "d33": 2.8}, "elastic_constants_GPa": {"C11": 80.2, "C12": 35.9, "C13": 22.8, "C33": 94.3, "C44": 18.0, "C14": 0.0, "C15": -0.6}}, "structure": {"cell": {"a": 6.956, "c": 19.848}, "sites": [["Zn", "9b", 0.0016, 0.3139, 0], ["In", "3a", 0, 0, 0.1632], ["In", "3a", 0, 0, 0.4964], ["Se", "3a", 0, 0, 0.2957], ["Se", "3a", 0, 0, 0.6279], ["Se", "3a", 0, 0, 0.9503], ["Se", "9b", 0.0363, 0.3699, 0.456]], "relaxed_in": "r²SCAN+rVV10", "starting_structure": "a calculated one, made by putting other elements into a structure from the Materials Project or the Crystallography Open Database and relaxing it with the learned potential PET-OMat"}, "ground_state": {"method": "r²SCAN+rVV10", "program": "dft", "energy_above_hull_meV_per_atom": 19, "magnetic_order": "none"}, "notes_on_the_results": {"notes": ["The longitudinal e is largest in size along (x, y, z) = (−0.92, 0.00, 0.39), at −0.20 C/m². Of that, +0.21 comes from the electrons with the atoms held, and −0.41 from the atoms' shifts, to which the vibration at 208 cm⁻¹ (56% Se and 43% In, by kinetic energy) gives −0.33.", "A plate's most nearly longitudinal thickness vibration has a coupling k² of up to 0.6%, with the plate's normal along (x, y, z) = (−0.91, 0.00, 0.42). Along it, the static permittivity with the cell held is 10.0, and the stiffness against stretching is 75 GPa. A shear thickness vibration's k² is up to 1.1%, with the normal along (x, y, z) = (−0.57, 0.00, 0.82). Its motion is along (x, y, z) = (0.90, 0.00, 0.43), with an e of 0.18 C/m² in size and a stiffness at zero field of 29.4 GPa. The static permittivity along that normal is 10.6.", "In a film that its substrate holds in the plane, the transverse coefficient e₃₁,f, which is the charge on its faces for a stretch in the plane, is up to 0.23 C/m² in size, with the film's normal along (x, y, z) = (0.65, 0.65, 0.40). With that normal, e₃₁,f is +0.23 C/m² for a stretch along (x, y, z) = (−0.51, −0.02, 0.86), against +0.09 for one across that. Of the +0.23, −0.47 comes from the electrons with the atoms held, and +0.70 from the atoms' shifts. The harvesting figure e₃₁,f²/ε is up to 0.58 GPa, with the normal along (x, y, z) = (0.65, 0.65, 0.39), where the film's relative permittivity is 10.0.", "In size, the largest longitudinal d is 4.7 pC/N, along (x, y, z) = (−0.91, 0.00, 0.41). The largest voltage coefficient g of a plate with electrodes on its faces, which is d over the free crystal's permittivity, both along its normal, is 51.9 mV m/N, along (x, y, z) = (−0.92, 0.00, 0.40). The largest shear coefficient of any cut is 8.7 pC/N in size, with the field along (x, y, z) = (0.00, 1.00, 0.02), and the shear in a plane that contains the field. The hydrostatic coefficient, which is the polarisation that an equal pressure on all sides gives, is 0.4 pC/N in size. For a field along the polar axis, in whichever sense gives the larger result, the least of the three principal strain coefficients is −1.6 pC/N."]}, "run_times": {"this_property": ["r²SCAN+rVV10 finite-difference Γ-point phonons with their ground state (11 atoms, 98 k-points): 2.8 min on 16 vCPUs (AMD EPYC).", "r²SCAN DFPT permittivity and Born charges with their ground state (11 atoms, 98 k-points, further k-points of its own for the field's response): 61 s on 16 vCPUs (AMD EPYC).", "r²SCAN+rVV10 single point with Berry-phase polarisation (11 atoms, 5×5×5 k-mesh): 27 s on 4 vCPUs (AMD EPYC).", "r²SCAN+rVV10 single point with Berry-phase polarisation, 4 runs (11 atoms, 5×5×5 k-mesh): 15 to 18 s each on 16 vCPUs (AMD EPYC), summing to 68 s.", "Together these used 82 vCPU-minutes."]}}